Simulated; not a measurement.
{"subject": "A step of wet etching: the Al–P bond of Al(OH)₂(H₂O)–PH₂, attacked in water by HF, with 3 further water molecules", "context": "The cluster is a free molecule that stands for one site of AlP, with no lattice to hold it. A metal starts with at most four neighbours here, fewer than it has in many solids, and so may react far more easily than its film. Its levels include its uptake of water, which is taken to be fast, so they aren't like for like with a nonmetal's. It can take up only the case's own few waters, which it shares with any second metal, so it may still have too few. The etchant is met in dilute HF. Clusters and etchants are crossed systematically, so this needn't be a workable etch, and one step's rate isn't a film's etch rate.", "cluster_smiles": "[OH][Al:1]([OH])(<-[OH2])[PH2:2]", "etchant_smiles": "[FH:3]", "numbered_atoms": "1 is the centre, 2 leaves it, and 3 or an atom like it attacks. Protons on N, O, S and halogens are free to move, so the names are of the starting forms.", "total_charge": 0, "method": {"search": "A learned potential (OrbMol-v2), with a correction for the solvent that we fitted to DFT, searched at random for the complexes, intermediates and saddles, with protons passing directly or by way of the other molecules. It kept only paths on which the named etchant breaks the named bond, though a water may bind the centre too, and which leave the cluster's other bonds whole. So an attack by another of the molecules, on another bond or on a capping group may be faster. Most of that search ran on a quicker network that we taught to copy the potential, which then refined the lowest. A second search tried more of the waters on each metal, and other ways of sharing them and their protons, at the minima and saddles of the likelier paths, and a third did so again at those that then seemed to decide the barrier. DFT converged those that seemed clearly lower, and ωB97M-V chose among them. B3LYP-D4 binds each of a metal's ligands about 10 kJ/mol more weakly than ωB97M-V. That, and its liking for H₃O⁺, were then allowed for in choosing those forms, the paths and the side wells. All structures are closed shells, so no path by way of radicals, or of the solid's own electrons and holes, was searched.", "structures_and_vibrations": "B3LYP-D4 in PySCF, in a C-PCM continuum of water with SMD's radii (but at least 2 Å for metals), then converged the lowest candidates, followed each saddle downhill to both its ends by relaxations in short steps, and gave the vibrations, by differences of its forces. Its basis is def2-SVP on H to F, and def2-TZVP on heavier atoms without the main groups' f functions, with diffuse functions on N, chalcogens and halogens. Every structure, vibration and energy here is from DFT or beyond. ", "energies": "Final energies are single points by PySCF, in the def2-TZVPD basis with density fitting, in SMD's continuum of water at 25 °C, with SMD18's radii for Br and I and at least 2 Å for each metal. Elements past Kr have def2's scalar-relativistic core potentials, and there is no other relativity, no spin–orbit coupling and no counterpoise correction. The second continuum is C-PCM, with 1.2 times the van der Waals radii (1.32 Å for H, and at least 2.4 Å for metals) and no surface tensions. The values in a vacuum are on the same structures. There most ions with two or more negative charges don't bind their last electrons, which only the basis holds in. CCSD(T) is a composite estimate of its basis limit in a vacuum, with ωB97M-V's solvation energy added: Hartree–Fock in quadruple zeta, MP2's correlation extrapolated from triple and quadruple zeta (both by PySCF), and Psi4's DLPNO-CCSD(T) less its local MP2 in triple zeta, with its normal cut-offs, but for a tight one on pairs and looser ones on triples. The bases are jun-cc-pV(n+d)Z for H, B to F and Al to Cl, cc-pwCVnZ for the d block, and aug-cc-pwCVnZ less its highest diffuse shell for the heavier p block, with core potentials from Cu on. The d block's outer cores and the heavier p block's d shells are correlated, and other cores are frozen. On 14 small reactions of ours, the local approximation was 0.014 eV (0.6% of their mean size) from canonical CCSD(T) on average, and at most 0.04 eV (3%), and bound every complex a little too weakly.", "charges_and_bond_orders": "Charges, Wiberg's bond orders (both in intrinsic atomic orbitals) and frontier levels are ωB97M-V's in SMD. Atoms are numbered by their lines in that point's own structure, and angles are in degrees.", "free_energies": "A free energy adds to each method's energy the zero-point and thermal terms of a rigid rotor and harmonic oscillator, with Grimme's free-rotor entropy for soft modes, at 1 mol/L. Each state is the lowest arrangement that was found for it, with no symmetry number or entropy of conformers, so values are for one bond. Changes of conformer and of hydrogen bonds, the moves of protons away from an intermediate's centre or within the reactants' and products' complexes, and a metal's uptake of water are all taken to be fast.", "barriers_and_rates": "The barrier is the largest rise in free energy along the path, from the separate reactants, their complex, or any intermediate that is reached before that rise's top. B3LYP-D4, with estimated thermal terms, judges which minima off the path are so reached. But where such a minimum seemed deep enough to raise the barrier, and its way in lay within about 30 kJ/mol of that top, ωB97M-V at 25 °C settles it for all methods. Every method's barrier is along the path that is lowest by ωB97M-V, which needn't be its own lowest. Rates are Eyring's, with no tunnelling or recrossing. The continuum is that of pure water at 25 °C at every temperature, which is a rough stand-in for a hot or concentrated bath, and its own entropy is counted in the energy. Bringing molecules together costs a gas's entropy here, so a barrier from the separate reactants probably grows too fast with temperature, by roughly 15 kJ/mol in 100 K, and these rates give no reliable activation energy."}, "known_errors": "These calculations missed their check against measurements, in every method. On 31 measured rates of molecules in water, ωB97M-V's barriers are 13 kJ/mol (17%) off on average, which is over a hundredfold in rate. It orders 49 of 53 clearly different pairs of molecules' rates rightly, but its differences are about as far off as the measured ones are large. Against 19 etch rates of Si, Ge and their compounds, each taken as one site's barrier, it's 27 kJ/mol (30%) off, and orders only 16 of 21 clear pairs rightly, so it doesn't predict selectivities. Its 22 activation energies are 30 kJ/mol (51%) too low on average. No molecule tested an oxidation, fluoride's attack on Si, or any bond of Si or Ge but Si–O, and nothing tested HfO₂, ZrO₂, a low-k film or any III–V compound but AlN. For metals, ωB97M-V's barriers are 15 kJ/mol (29%) too low on average for eight exchanges on dissolved Al and Ga. Against nine etch rates of metals' oxides they are 44 (54%) too low, and order only 8 of 14 clear pairs rightly. In our own tests, three new searches in place of the one, with an earlier and less thorough way of following them up, moved 102 barriers by 4 kJ/mol (6%) on average, 13 of them by over 10, and by at most 26. Converging and vibrating the structures again in a triple-zeta basis on every atom moved 21 smaller cases' barriers by 1.2 kJ/mol (1.4%) on average, and by at most 4. The forces leave out the grid's response. Adding it, on a finer grid, moved 34 structures' free energies by 0.3 kJ/mol on average (0.4% of a typical barrier), and by at most 3.", "separate_reactants": {"about": "The zero of every level is the cluster alone at 1 mol/L, and the etchant together with its waters at 1 mol/L, each in the continuum. Its metal has taken up no more water there, so the other levels include any that it then binds.", "cluster": {"centre": "Al2", "centre's_charge": 1.37, "centre's_neighbours": [{"atoms": "Al2–P5", "group": "PH₂, which leaves", "length_ang": 2.36, "bond_order": 0.81, "charge": -0.38}, {"atoms": "Al2–O1", "group": "OH", "length_ang": 1.745, "bond_order": 0.64, "charge": -0.99, "hydrogen_bonds_accepted": 0, "angle_from_the_leaving_atom": 114}, {"atoms": "Al2–O3", "group": "OH", "length_ang": 1.744, "bond_order": 0.65, "charge": -0.99, "hydrogen_bonds_accepted": 0, "angle_from_the_leaving_atom": 116}, {"atoms": "Al2–O4", "group": "OH₂", "length_ang": 1.909, "bond_order": 0.35, "charge": -0.7, "hydrogen_bonds_accepted": 0, "angle_from_the_leaving_atom": 111}], "highest_filled_eV": -8.719, "lowest_empty_eV": 0.568}, "etchant_with_its_waters": {"molecules": "HF + 3 H₂O", "highest_filled_eV": -11.694}}, "mechanism": "binding first: the metal takes a new group, beside its waters or in place of one, and the bond breaks afterwards", "lowest_path_found": [{"point": "the reactants' complex", "molecules": "AlH₆PO₃ + HF + 3 H₂O", "free_energy_at_25_C_kJ_per_mol": {"ωB97M-V": -14.3, "PBE0-D3(BJ)": -24.4, "r²SCAN-D4": -25.0, "LC-ωPBE-D3(BJ)": -17.1, "CCSD(T)": -11.6, "ωB97M-V in C-PCM": -24.4}, "energy_without_thermal_terms_by_ωB97M-V_kJ_per_mol": -68.0, "centre": "Al2", "centre's_charge": 1.36, "centre's_neighbours": [{"atoms": "Al2–P5", "group": "PH₂, which leaves", "length_ang": 2.353, "bond_order": 0.84, "charge": -0.36}, {"atoms": "Al2–O1", "group": "OH₂", "length_ang": 1.835, "bond_order": 0.44, "charge": -0.76, "hydrogen_bonds_accepted": 0, "angle_from_the_leaving_atom": 108}, {"atoms": "Al2–O3", "group": "OH", "length_ang": 1.758, "bond_order": 0.6, "charge": -0.94, "hydrogen_bonds_accepted": 1, "angle_from_the_leaving_atom": 115}, {"atoms": "Al2–O4", "group": "OH", "length_ang": 1.788, "bond_order": 0.53, "charge": -0.86, "hydrogen_bonds_accepted": 1, "angle_from_the_leaving_atom": 116}]}, {"point": "saddle 1", "what": "Between the two ends of its descents, Al2–F6 forms, H13 moves from F6 to O9, H16 moves from O9 to O7 and H17 moves from O7 to O3.", "unstable_mode_per_cm": "64i", "that_mode_mostly_changes": ["Al2–F6"], "free_energy_at_25_C_kJ_per_mol": {"ωB97M-V": 18.7, "PBE0-D3(BJ)": 17.2, "r²SCAN-D4": 12.4, "LC-ωPBE-D3(BJ)": 19.7, "CCSD(T)": 23.3, "ωB97M-V in C-PCM": 8.5}, "energy_without_thermal_terms_by_ωB97M-V_kJ_per_mol": -39.2, "centre": "Al2", "centre's_charge": 1.32, "centre's_neighbours": [{"atoms": "Al2–P5", "group": "PH₂, which leaves", "length_ang": 2.361, "bond_order": 0.82, "charge": -0.37}, {"atoms": "Al2–O1", "group": "OH", "length_ang": 1.763, "bond_order": 0.6, "charge": -0.95, "hydrogen_bonds_accepted": 1, "angle_from_the_leaving_atom": 119}, {"atoms": "Al2–O3", "group": "OH", "length_ang": 1.758, "bond_order": 0.6, "charge": -0.93, "hydrogen_bonds_accepted": 1, "angle_from_the_leaving_atom": 114}, {"atoms": "Al2–O4", "group": "OH₂", "length_ang": 1.913, "bond_order": 0.37, "charge": -0.72, "hydrogen_bonds_accepted": 0, "angle_from_the_leaving_atom": 104}, {"atoms": "Al2–F6", "group": "FH", "length_ang": 2.676, "bond_order": 0.11, "charge": -0.55, "hydrogen_bonds_accepted": 0, "angle_from_the_leaving_atom": 80}], "other_changing_bonds": [{"atoms": "F6–H13", "length_ang": 1.023, "bond_order": 0.54}, {"atoms": "O9–H13", "length_ang": 1.392, "bond_order": 0.28}]}, {"point": "intermediate 1", "what": "an intermediate with the bond whole, and a new group other than water on the metal", "molecules": "AlH₅PO₂F + 4 H₂O", "free_energy_at_25_C_kJ_per_mol": {"ωB97M-V": -49.8, "PBE0-D3(BJ)": -55.5, "r²SCAN-D4": -56.4, "LC-ωPBE-D3(BJ)": -48.5, "CCSD(T)": -51.9, "ωB97M-V in C-PCM": -60.1}, "energy_without_thermal_terms_by_ωB97M-V_kJ_per_mol": -105.1, "centre": "Al2", "centre's_charge": 1.38, "centre's_neighbours": [{"atoms": "Al2–P5", "group": "PH₂, which leaves", "length_ang": 2.352, "bond_order": 0.83, "charge": -0.37}, {"atoms": "Al2–O3", "group": "OH", "length_ang": 1.756, "bond_order": 0.6, "charge": -0.94, "hydrogen_bonds_accepted": 1, "angle_from_the_leaving_atom": 114}, {"atoms": "Al2–O4", "group": "OH₂", "length_ang": 1.827, "bond_order": 0.45, "charge": -0.77, "hydrogen_bonds_accepted": 0, "angle_from_the_leaving_atom": 108}, {"atoms": "Al2–F6", "group": "F", "length_ang": 1.724, "bond_order": 0.52, "charge": -0.63, "hydrogen_bonds_accepted": 1, "angle_from_the_leaving_atom": 115}], "imaginary_modes_counted_as_real_per_cm": ["6i"]}, {"point": "saddle 2", "what": "Between the two ends of its descents, H22 moves from O9 to P5.", "unstable_mode_per_cm": "1175i", "that_mode_mostly_changes": ["O9–H22", "P5–H22"], "free_energy_at_25_C_kJ_per_mol": {"ωB97M-V": -4.0, "PBE0-D3(BJ)": -20.9, "r²SCAN-D4": -25.0, "LC-ωPBE-D3(BJ)": -14.4, "CCSD(T)": -4.0, "ωB97M-V in C-PCM": -18.8}, "energy_without_thermal_terms_by_ωB97M-V_kJ_per_mol": -52.9, "centre": "Al2", "centre's_charge": 1.43, "centre's_neighbours": [{"atoms": "Al2–P5", "group": "PH₂, which leaves", "length_ang": 2.39, "bond_order": 0.67, "charge": -0.11}, {"atoms": "Al2–O1", "group": "OH", "length_ang": 1.758, "bond_order": 0.58, "charge": -0.95, "hydrogen_bonds_accepted": 1, "angle_from_the_leaving_atom": 107}, {"atoms": "Al2–O3", "group": "OH", "length_ang": 1.75, "bond_order": 0.61, "charge": -0.94, "hydrogen_bonds_accepted": 1, "angle_from_the_leaving_atom": 103}, {"atoms": "Al2–F6", "group": "F", "length_ang": 1.711, "bond_order": 0.55, "charge": -0.66, "hydrogen_bonds_accepted": 0, "angle_from_the_leaving_atom": 111}], "other_changing_bonds": [{"atoms": "P5–H22", "length_ang": 1.683, "bond_order": 0.56}, {"atoms": "O9–H22", "length_ang": 1.268, "bond_order": 0.37}]}, {"point": "intermediate 2", "what": "an intermediate with the bond whole, and a new group other than water on the metal", "molecules": "AlH₇PO₃F + 3 H₂O", "free_energy_at_25_C_kJ_per_mol": {"ωB97M-V": -100.6, "PBE0-D3(BJ)": -88.7, "r²SCAN-D4": -99.8, "LC-ωPBE-D3(BJ)": -97.1, "CCSD(T)": -101.1, "ωB97M-V in C-PCM": -107.3}, "energy_without_thermal_terms_by_ωB97M-V_kJ_per_mol": -145.6, "centre": "Al2", "centre's_charge": 1.46, "centre's_neighbours": [{"atoms": "Al2–P5", "group": "PH₃, which leaves", "length_ang": 2.776, "bond_order": 0.34, "charge": 0.18}, {"atoms": "Al2–O1", "group": "OH", "length_ang": 1.761, "bond_order": 0.59, "charge": -0.94, "hydrogen_bonds_accepted": 1, "angle_from_the_leaving_atom": 85}, {"atoms": "Al2–O3", "group": "OH₂", "length_ang": 1.92, "bond_order": 0.38, "charge": -0.72, "hydrogen_bonds_accepted": 0, "angle_from_the_leaving_atom": 175}, {"atoms": "Al2–O4", "group": "OH", "length_ang": 1.75, "bond_order": 0.63, "charge": -0.99, "hydrogen_bonds_accepted": 0, "angle_from_the_leaving_atom": 83}, {"atoms": "Al2–F6", "group": "F", "length_ang": 1.732, "bond_order": 0.48, "charge": -0.64, "hydrogen_bonds_accepted": 1, "angle_from_the_leaving_atom": 83}]}, {"point": "held point 1", "what": "No clearly lower saddle was found for this part, in which Al2–P5 breaks. So B3LYP-D4 held that bond at a series of lengths, and relaxed each structure from its neighbour, starting from an arrangement that the learned potential had searched for. All of that scan lies under a minimum with the bond whole, in another arrangement, so this is that minimum, with the bond held. Any barrier between the two arrangements isn't counted.", "scan's_lengths_ang": [2.78, 2.87, 3.04], "scan's_B3LYP-D4_energies_above_a_minimum_with_the_bond_whole_kJ_per_mol": [-18.3, -19.5, -21.6], "free_energy_at_25_C_kJ_per_mol": {"ωB97M-V": -99.5, "PBE0-D3(BJ)": -87.6, "r²SCAN-D4": -98.7, "LC-ωPBE-D3(BJ)": -96.0, "CCSD(T)": -99.9, "ωB97M-V in C-PCM": -106.2}, "energy_without_thermal_terms_by_ωB97M-V_kJ_per_mol": -145.6, "centre": "Al2", "centre's_charge": 1.46, "centre's_neighbours": [{"atoms": "Al2–P5", "group": "PH₃, which leaves", "length_ang": 2.776, "bond_order": 0.34, "charge": 0.18}, {"atoms": "Al2–O1", "group": "OH", "length_ang": 1.761, "bond_order": 0.59, "charge": -0.94, "hydrogen_bonds_accepted": 1, "angle_from_the_leaving_atom": 85}, {"atoms": "Al2–O3", "group": "OH₂", "length_ang": 1.92, "bond_order": 0.38, "charge": -0.72, "hydrogen_bonds_accepted": 0, "angle_from_the_leaving_atom": 175}, {"atoms": "Al2–O4", "group": "OH", "length_ang": 1.75, "bond_order": 0.63, "charge": -0.99, "hydrogen_bonds_accepted": 0, "angle_from_the_leaving_atom": 83}, {"atoms": "Al2–F6", "group": "F", "length_ang": 1.732, "bond_order": 0.48, "charge": -0.64, "hydrogen_bonds_accepted": 1, "angle_from_the_leaving_atom": 83}]}, {"point": "the products' complex", "molecules": "AlH₄O₃F + H₃P + 3 H₂O", "free_energy_at_25_C_kJ_per_mol": {"ωB97M-V": -123.6, "PBE0-D3(BJ)": -116.5, "r²SCAN-D4": -125.0, "LC-ωPBE-D3(BJ)": -118.8, "CCSD(T)": -124.3, "ωB97M-V in C-PCM": -131.6}, "energy_without_thermal_terms_by_ωB97M-V_kJ_per_mol": -171.8, "centre": "Al2", "centre's_charge": 1.59, "centre's_neighbours": [{"atoms": "Al2–P5", "group": "PH₃, which leaves", "length_ang": 4.139, "bond_order": 0, "charge": 0.06}, {"atoms": "Al2–O1", "group": "OH", "length_ang": 1.738, "bond_order": 0.65, "charge": -0.99, "hydrogen_bonds_accepted": 0}, {"atoms": "Al2–O3", "group": "OH₂", "length_ang": 1.826, "bond_order": 0.43, "charge": -0.77, "hydrogen_bonds_accepted": 0}, {"atoms": "Al2–O4", "group": "OH", "length_ang": 1.749, "bond_order": 0.6, "charge": -0.94, "hydrogen_bonds_accepted": 1}, {"atoms": "Al2–F6", "group": "F", "length_ang": 1.706, "bond_order": 0.55, "charge": -0.67, "hydrogen_bonds_accepted": 0}], "imaginary_modes_counted_as_real_per_cm": ["52i"]}], "barrier": {"at_25_C_kJ_per_mol": {"ωB97M-V": 45.7, "PBE0-D3(BJ)": 41.6, "r²SCAN-D4": 37.5, "LC-ωPBE-D3(BJ)": 36.9, "CCSD(T)": 47.9, "ωB97M-V in C-PCM": 41.3}, "range_over_the_methods_kJ_per_mol": 11.0, "that_range_as_percent_of_ωB97M-V's_barrier": 24, "by_ωB97M-V_it_runs": "from intermediate 1 to saddle 2", "its_parts_by_ωB97M-V_kJ_per_mol": {"energy_in_a_vacuum": 53.0, "the_continuum": -0.8, "zero_point_energy": -11.5, "thermal_enthalpy": -2.3, "minus_T_times_entropy": 7.2}, "the_same_rise_by_the_structures'_B3LYP-D4_kJ_per_mol": 33.2}, "rates": [{"celsius": 25, "barrier_by_ωB97M-V_kJ_per_mol": 45.7, "log10_of_the_rate_per_second_with_1_mol_per_L_of_etchant": {"ωB97M-V": 4.8, "PBE0-D3(BJ)": 5.5, "r²SCAN-D4": 6.2, "LC-ωPBE-D3(BJ)": 6.3, "CCSD(T)": 4.4, "ωB97M-V in C-PCM": 5.6}}, {"celsius": 80, "barrier_by_ωB97M-V_kJ_per_mol": 46.9, "log10_of_the_rate_per_second_with_1_mol_per_L_of_etchant": {"ωB97M-V": 5.9, "PBE0-D3(BJ)": 6.6, "r²SCAN-D4": 7.3, "LC-ωPBE-D3(BJ)": 7.3, "CCSD(T)": 5.6, "ωB97M-V in C-PCM": 6.6}}], "another_path": {"mechanism": "direct: no adduct of the new group was found to lie on the path", "points": ["the reactants' complex", {"point": "saddle 3", "what": "Between the two ends of its descents, H16 moves from F6 to P5.", "unstable_mode_per_cm": "788i", "that_mode_mostly_changes": ["F6–H16", "P5–H16"], "free_energy_at_25_C_kJ_per_mol": {"ωB97M-V": 24.8, "PBE0-D3(BJ)": 7.3, "r²SCAN-D4": 2.8, "LC-ωPBE-D3(BJ)": 10.9, "CCSD(T)": 29.4, "ωB97M-V in C-PCM": 16.9}, "energy_without_thermal_terms_by_ωB97M-V_kJ_per_mol": -19.7, "centre": "Al2", "centre's_charge": 1.43, "centre's_neighbours": [{"atoms": "Al2–P5", "group": "PH₃, which leaves", "length_ang": 2.396, "bond_order": 0.66, "charge": -0.06}, {"atoms": "Al2–O1", "group": "OH", "length_ang": 1.747, "bond_order": 0.61, "charge": -0.94, "hydrogen_bonds_accepted": 1, "angle_from_the_leaving_atom": 113}, {"atoms": "Al2–O3", "group": "OH", "length_ang": 1.736, "bond_order": 0.67, "charge": -0.98, "hydrogen_bonds_accepted": 0, "angle_from_the_leaving_atom": 109}, {"atoms": "Al2–O4", "group": "OH₂", "length_ang": 1.818, "bond_order": 0.45, "charge": -0.77, "hydrogen_bonds_accepted": 0, "angle_from_the_leaving_atom": 104}], "other_changing_bonds": [{"atoms": "P5–H16", "length_ang": 1.616, "bond_order": 0.64}, {"atoms": "F6–H16", "length_ang": 1.259, "bond_order": 0.3}], "other_imaginary_modes_counted_as_real_per_cm": ["11i"]}, {"point": "intermediate 3", "what": "an intermediate with the bond whole, and no new group other than water on the metal", "molecules": "AlH₉PO₄⁺ + F⁻ + 2 H₂O", "free_energy_at_25_C_kJ_per_mol": {"ωB97M-V": -57.8, "PBE0-D3(BJ)": -51.6, "r²SCAN-D4": -64.7, "LC-ωPBE-D3(BJ)": -59.1, "CCSD(T)": -50.8, "ωB97M-V in C-PCM": -59.3}, "energy_without_thermal_terms_by_ωB97M-V_kJ_per_mol": -113.2, "centre": "Al2", "centre's_charge": 1.45, "centre's_neighbours": [{"atoms": "Al2–P5", "group": "PH₃, which leaves", "length_ang": 2.768, "bond_order": 0.35, "charge": 0.18}, {"atoms": "Al2–O1", "group": "OH", "length_ang": 1.745, "bond_order": 0.65, "charge": -0.98, "hydrogen_bonds_accepted": 0, "angle_from_the_leaving_atom": 84}, {"atoms": "Al2–O3", "group": "OH", "length_ang": 1.758, "bond_order": 0.59, "charge": -0.95, "hydrogen_bonds_accepted": 1, "angle_from_the_leaving_atom": 81}, {"atoms": "Al2–O4", "group": "OH₂", "length_ang": 1.91, "bond_order": 0.38, "charge": -0.73, "hydrogen_bonds_accepted": 0, "angle_from_the_leaving_atom": 177}, {"atoms": "Al2–O8", "group": "OH₂", "length_ang": 1.836, "bond_order": 0.44, "charge": -0.78, "hydrogen_bonds_accepted": 0, "angle_from_the_leaving_atom": 88}]}, {"point": "saddle 4", "what": "Between the two ends of its descents, Al2–F6 forms, Al2–P5 breaks and H22 moves from F6 to O7.", "unstable_mode_per_cm": "63i", "that_mode_mostly_changes": ["Al2–F6"], "free_energy_at_25_C_kJ_per_mol": {"ωB97M-V": -12.8, "PBE0-D3(BJ)": -13.3, "r²SCAN-D4": -21.4, "LC-ωPBE-D3(BJ)": -17.8, "CCSD(T)": -10.6, "ωB97M-V in C-PCM": -25.4}, "energy_without_thermal_terms_by_ωB97M-V_kJ_per_mol": -62.6, "centre": "Al2", "centre's_charge": 1.41, "centre's_neighbours": [{"atoms": "Al2–P5", "group": "PH₃, which leaves", "length_ang": 2.493, "bond_order": 0.52, "charge": 0.23}, {"atoms": "Al2–O1", "group": "OH", "length_ang": 1.748, "bond_order": 0.6, "charge": -0.94, "hydrogen_bonds_accepted": 1, "angle_from_the_leaving_atom": 102}, {"atoms": "Al2–O3", "group": "OH", "length_ang": 1.738, "bond_order": 0.66, "charge": -0.99, "hydrogen_bonds_accepted": 0, "angle_from_the_leaving_atom": 96}, {"atoms": "Al2–O4", "group": "OH", "length_ang": 1.748, "bond_order": 0.6, "charge": -0.94, "hydrogen_bonds_accepted": 1, "angle_from_the_leaving_atom": 102}, {"atoms": "Al2–F6", "group": "FH", "length_ang": 2.848, "bond_order": 0.09, "charge": -0.57, "hydrogen_bonds_accepted": 0, "angle_from_the_leaving_atom": 170}], "other_changing_bonds": [{"atoms": "F6–H22", "length_ang": 1.036, "bond_order": 0.52}, {"atoms": "O7–H22", "length_ang": 1.368, "bond_order": 0.3}]}, "the products' complex"], "barrier_at_25_C_kJ_per_mol": {"ωB97M-V": 45.1, "PBE0-D3(BJ)": 38.3, "r²SCAN-D4": 43.2, "LC-ωPBE-D3(BJ)": 41.3, "CCSD(T)": 41.0, "ωB97M-V in C-PCM": 41.4}}, "net_reaction": {"about": "That bond's reaction with the neutral reagent, between separate molecules in the continuum with no explicit water, each at 1 mol/L but for water, which is pure. Against eight measured equilibria, ωB97M-V's net reactions are 28 kJ/mol (109%) too favourable for the four in which HF replaces a borate's OH, and 6 (47%) off on average for the rest. Against the NBS tables (Wagman et al., J. Phys. Chem. Ref. Data 11, Suppl. 2, 1982), ωB97M-V in SMD hydrates a lone HF 14 kJ/mol (43%) too weakly, and a water 4 kJ/mol (16%) too strongly, which by itself makes the side with HF too high.", "smiles": "F + [OH][Al]([OH])(<-[OH2])[PH2] >> P + [OH][Al]([OH])(<-[OH2])[F]", "free_energy_at_25_C_kJ_per_mol": {"ωB97M-V": -151.2, "PBE0-D3(BJ)": -136.2, "r²SCAN-D4": -150.3, "LC-ωPBE-D3(BJ)": -142.6, "CCSD(T)": -150.6, "ωB97M-V in C-PCM": -151.8}, "energy_without_thermal_terms_by_ωB97M-V_kJ_per_mol": -144.5}, "other_saddles_or_held_points": {"about": "These are the structures' own B3LYP-D4 energies, with no thermal terms, above the reactants' complex. None is on the paths above.", "list": [{"between": ["the products' complex", "intermediate 1"], "is_a_saddle": true, "energy_kJ_per_mol": 28.2, "changing_bonds_ang": ["Al–P 2.51", "P–H 1.90", "O–H 1.44", "O–H 1.06", "O–H 1.10"]}]}, "starts_in_the_search": 8574, "series": ["Al(OH)₂(H₂O) bound to an element of group V, in which what changes is the group that leaves", "M(OH)₂(H₂O)–PH₂, in which what changes is the element M", "Al(OH)₂(H₂O)–PH₂ with each etchant"], "structures_ang": {"the separate cluster": ["O 0.101 -1.007 1.812", "Al 0.025 -0.555 0.128", "O 0.577 -1.801 -0.960", "O 1.536 0.599 -0.050", "P -1.968 0.542 -0.502", "H -0.413 -0.489 2.446", "H -0.078 -2.422 -1.308", "H 1.779 0.935 -0.931", "H 1.648 1.335 0.578", "H -1.401 1.230 -1.612", "H -1.808 1.633 0.399"], "the reactants' complex": ["O 0.901 -0.131 0.598", "Al -0.261 -0.859 -0.622", "O -1.572 0.309 -0.704", "O 0.653 -0.837 -2.159", "P -0.881 -2.986 0.171", "F 1.952 1.026 -2.846", "O -0.140 0.520 2.876", "O -2.478 1.158 1.687", "O 2.540 1.693 -0.291", "H 0.541 0.104 1.521", "H -2.296 0.135 -1.323", "H 1.076 -1.661 -2.444", "H 1.369 0.185 -2.559", "H -1.705 -3.301 -0.946", "H 0.260 -3.670 -0.336", "H 2.398 1.591 -1.260", "H -1.046 0.773 2.550", "H -0.276 -0.242 3.460", "H -2.627 2.114 1.636", "H -2.192 0.886 0.773", "H 1.536 0.600 0.300", "H 2.249 2.594 -0.082"], "saddle 1": ["O -0.640 0.441 2.060", "Al 0.014 0.525 0.425", "O 1.427 -0.452 0.047", "O 0.762 2.260 0.720", "P -1.453 0.838 -1.398", "F -1.290 -1.812 0.471", "O 1.601 -2.069 -2.053", "O -0.492 2.981 2.895", "O -0.741 -3.159 -1.456", "H -1.177 -0.331 2.280", "H 2.169 -0.458 0.667", "H 0.854 2.882 -0.020", "H -1.082 -2.384 -0.351", "H -0.672 1.834 -2.051", "H -0.953 -0.228 -2.194", "H 0.131 -2.784 -1.782", "H 1.590 -1.424 -1.289", "H 1.579 -1.520 -2.852", "H -0.685 2.009 2.858", "H 0.375 2.750 1.513", "H 0.064 3.108 3.680", "H -1.379 -3.009 -2.171"], "intermediate 1": ["O -0.811 -3.126 -0.942", "Al -0.117 0.593 -0.964", "O 0.539 -0.888 -1.642", "O -0.445 0.205 0.791", "P -2.133 1.288 -1.956", "F 1.098 1.813 -0.869", "O 1.442 0.395 2.553", "O 3.090 1.887 0.989", "O -1.859 -1.915 1.232", "H -0.313 -2.326 -1.264", "H 0.771 -0.893 -2.582", "H -1.031 -0.601 1.006", "H 0.281 0.281 1.501", "H -2.063 2.639 -1.515", "H -1.558 1.556 -3.231", "H -1.446 -3.330 -1.646", "H 2.103 0.979 2.098", "H 1.161 0.886 3.341", "H 2.431 1.957 0.266", "H 3.249 2.799 1.277", "H -1.579 -2.443 0.437", "H -2.810 -1.757 1.119"], "saddle 2": ["O 1.012 0.944 -2.311", "Al 0.837 -0.747 -1.864", "O 1.911 -1.170 -0.548", "O 0.056 2.709 -0.486", "P -1.329 -1.006 -0.887", "F 1.012 -1.757 -3.233", "O 1.028 -1.754 1.920", "O -0.209 0.401 3.006", "O -1.649 1.261 0.955", "H 0.730 1.211 -3.197", "H 2.861 -1.001 -0.617", "H 0.404 2.088 -1.184", "H -0.346 3.444 -0.974", "H -2.308 -1.066 -1.900", "H -1.477 -2.286 -0.315", "H -0.731 0.090 3.761", "H 1.359 -1.547 1.004", "H -1.137 0.970 1.772", "H 0.235 -0.410 2.638", "H 0.408 -2.490 1.803", "H -1.034 1.878 0.453", "H -1.632 0.239 0.205"], "intermediate 2": ["O 0.000 0.537 1.150", "Al -0.257 -0.945 0.236", "O -2.122 -0.727 -0.166", "O -0.370 -2.515 1.002", "P 2.464 -1.360 0.595", "F 0.196 -0.854 -1.434", "O -2.691 1.484 -1.391", "O -0.325 1.481 -2.732", "O 2.155 1.715 2.273", "H -0.781 1.092 1.284", "H -2.757 -0.887 0.551", "H -1.246 -2.923 1.040", "H 0.296 2.164 -2.435", "H 2.990 -2.539 0.019", "H 3.023 -1.516 1.884", "H 1.365 1.261 1.878", "H 2.357 1.205 3.071", "H 3.420 -0.456 0.080", "H -1.869 1.588 -1.940", "H -0.019 0.653 -2.302", "H -2.408 0.129 -0.638", "H -3.420 1.413 -2.026"], "held point 1": ["O 0.000 0.537 1.150", "Al -0.257 -0.945 0.236", "O -2.122 -0.727 -0.166", "O -0.370 -2.515 1.002", "P 2.464 -1.360 0.595", "F 0.196 -0.854 -1.434", "O -2.691 1.484 -1.391", "O -0.325 1.481 -2.732", "O 2.155 1.715 2.273", "H -0.781 1.092 1.284", "H -2.757 -0.887 0.551", "H -1.246 -2.923 1.040", "H 0.296 2.164 -2.435", "H 2.990 -2.539 0.019", "H 3.023 -1.516 1.884", "H 1.365 1.261 1.878", "H 2.357 1.205 3.071", "H 3.420 -0.456 0.080", "H -1.869 1.588 -1.940", "H -0.019 0.653 -2.302", "H -2.408 0.129 -0.638", "H -3.420 1.413 -2.026"], "the products' complex": ["O -1.278 2.268 1.145", "Al -0.137 1.053 1.636", "O -0.888 -0.589 1.359", "O 1.398 0.992 0.798", "P -0.308 0.959 -2.499", "F 0.059 1.177 3.325", "O 0.626 -2.668 1.094", "O -2.574 -0.736 -0.625", "O 2.432 -1.217 -0.292", "H -1.416 2.400 0.197", "H -0.304 -1.423 1.313", "H 1.966 1.774 0.793", "H 1.361 -2.245 0.572", "H -0.310 1.287 -3.878", "H 0.987 0.381 -2.492", "H 2.212 -1.205 -1.236", "H -1.582 -0.660 0.626", "H 0.106 2.237 -2.049", "H -3.383 -0.222 -0.471", "H -2.076 -0.229 -1.301", "H 2.078 -0.357 0.067", "H 1.034 -2.977 1.918"], "saddle 3": ["O 1.962 1.123 -0.468", "Al 0.363 0.719 -1.043", "O 0.007 0.837 -2.738", "O 0.172 -1.045 -0.646", "P -1.391 1.771 0.204", "F -3.655 0.022 0.381", "O 2.805 0.166 1.901", "O -2.235 -1.976 -0.561", "O 1.518 -2.119 1.273", "H 2.318 1.996 -0.686", "H -0.133 1.710 -3.130", "H 0.717 -1.490 0.095", "H -0.771 -1.437 -0.632", "H -0.938 2.144 1.485", "H -1.696 3.034 -0.341", "H -2.722 0.866 0.343", "H 2.503 0.601 1.058", "H 2.356 0.647 2.612", "H -2.571 -2.199 -1.443", "H -2.827 -1.249 -0.226", "H 2.053 -1.345 1.596", "H 2.164 -2.775 0.968"], "intermediate 3": ["O 2.491 0.184 1.296", "Al 0.895 0.011 0.615", "O -0.636 0.345 1.413", "O 0.740 -1.890 0.713", "P 0.968 2.777 0.524", "F -1.150 -0.796 -2.278", "O -2.563 0.821 -0.545", "O 0.810 0.030 -1.219", "O -1.312 -2.787 -0.574", "H 2.942 -0.623 1.581", "H -1.024 -0.386 1.914", "H 1.515 -2.419 0.462", "H -0.071 -2.301 0.247", "H 1.085 3.391 1.790", "H 1.964 3.522 -0.148", "H -0.087 -0.347 -1.741", "H -2.179 0.266 -1.255", "H -1.916 0.709 0.191", "H -2.127 -2.699 -0.057", "H 1.171 0.775 -1.722", "H -0.159 3.491 0.061", "H -1.360 -2.076 -1.268"], "saddle 4": ["O -0.456 1.232 0.753", "Al -0.766 0.581 -0.839", "O -2.377 0.172 -1.348", "O 0.610 -0.368 -1.350", "P -0.543 2.606 -2.276", "F -1.477 -1.782 0.583", "O 0.467 -2.238 1.920", "O 2.356 -1.885 0.029", "O 0.792 0.239 2.927", "H -1.092 1.880 1.088", "H -2.746 -0.629 -0.951", "H 0.582 -0.722 -2.250", "H 0.604 -1.389 2.422", "H -0.635 2.423 -3.669", "H 0.675 3.304 -2.174", "H 0.335 0.649 2.143", "H 1.216 -2.241 1.264", "H -1.470 3.646 -2.077", "H 2.578 -2.642 -0.533", "H 1.745 -1.320 -0.518", "H 0.248 0.477 3.693", "H -0.646 -1.994 1.164"]}, "run_times": ["search by a learned potential (OrbMol-v2) plus a model of solvation, 7 runs (11 to 22 atoms): 80 to 1,709 s each on 16 vCPUs (AMD EPYC, Intel Xeon).", "convergence of saddles, with the descents to their ends, by B3LYP-D4 in C-PCM water, in PySCF, 12 runs (22 atoms): 63 to 744 s each on 8 vCPUs (AMD EPYC, Intel Xeon).", "relaxation of the lowest candidates by B3LYP-D4 in C-PCM water, in PySCF, 7 runs (22 atoms): 107 to 541 s each on 8 vCPUs (AMD EPYC, Intel Xeon).", "vibrations by B3LYP-D4 in C-PCM water, in PySCF, 11 runs (22 atoms): 322 to 549 s each on 16 vCPUs (AMD EPYC, Intel Xeon).", "def2-TZVPD single points in PySCF, in four functionals in SMD water, and in ωB97M-V also in C-PCM and a vacuum, 20 runs (2 to 22 atoms): 11 to 609 s each on 4 vCPUs (AMD EPYC, Intel Xeon).", "relaxed scan of a bond by B3LYP-D4 in C-PCM water, in PySCF (22 atoms): 111 s on 8 vCPUs (AMD EPYC).", "relaxation of the lowest candidates by B3LYP-D4 in C-PCM water, in PySCF, 9 runs (2 to 11 atoms): 12 to 306 s each on 4 vCPUs (AMD EPYC, Intel Xeon).", "vibrations by B3LYP-D4 in C-PCM water, in PySCF, 6 runs (2 to 11 atoms): 7 to 270 s each on 4 vCPUs (AMD EPYC, Intel Xeon).", "search by a learned potential (OrbMol-v2) plus a model of solvation, 3 runs (2 to 9 atoms): 11 to 191 s each on 4 vCPUs (AMD EPYC)."]}